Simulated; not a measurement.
{"material": "LaNiAsO", "space_group": "P4/nmm (129)", "method": "Plane-wave PAW DFT in our DFT code, on a perfect, fully ordered crystal, which may really be disordered, or stable only at another pressure or temperature. The main method, r²SCAN, relaxed it at 0 K within its space group, and searched its primitive cell for a lower electronic or magnetic state. Its Fermi surface is in r²SCAN, PBEsol, LAK (the meta-GGA of Lebeda, Aschebrock and Kümmel), HSE06 and r²SCAN with spin–orbit coupling, all from that structure and any moments, with no further search. Spin–orbit coupling is left out unless it's named. The interpolated bands were cut into sheets at a row of energies, for a thermal mean at 295 K, and Chambers's formula was summed over the electrons' semiclassical orbits on them, without magnetic breakdown. Except in any section on phonons, the scattering isn't calculated. Every state is assumed to have either the same mean free path λ or the same relaxation time, whose size then cancels from the weak-field Hall coefficient. The Hall tensors for assumed scattering in r²SCAN, PBEsol, LAK, HSE06 and r²SCAN with spin–orbit coupling, at 295 and 0 K, and any bands' parts of them, come instead from further runs, in which our own code summed the weak-field limit of Chambers's formula over the sheets' triangles, with no orbits. Those sheets were cut at the usual accuracy.", "definitions": "The Hall tensor R is that of E = (R B) × J, and is negative for electrons. Its mean is a third of its trace. The Hall density is 1/|eR|, from that mean, and counts the carriers only for a single round pocket. ρλ is the resistivity times an equal path, and its mean is that of the mean conductivity. The Hall mobility is the size of the mean R over the mean resistivity, so in an anisotropic metal it mixes directions. It's left out where the anisotropy is extreme, or puts it above the mobility for every choice of axes. The ballistic conductance is per area of the named plane. x lies along a, y in the plane of a and b, and z at right angles to both.", "tests": "Our tests, as shares of a Hall tensor's largest component (or of 0.5e-10 m³/C, if that is more), for assumed scattering: in the main method, finer meshes and sheets moved about 4,000 metals' tensors at 0 K by a median 0.3%, about one in 100 by over 10%, and the worst by 56%. Our own sum over the triangles stands in for the orbits where the usual sheets failed, where ρλ differs over tenfold between directions, or where the tensors at 0 and 295 K lie very far apart. In PBEsol, VASP with BoltzTraP2 repeated 131 cells of up to 8 atoms within a median 2.5% for equal paths and 5% for equal times, though a tenth were over about 20% off, and the worst 73%. The finer settings moved the mean transverse magnetoresistance at 100 T nm by a median 0.3% of itself and up to 20%, where it's over 0.001%. HSE06's k-mesh is twice as coarse as the others', and neither it nor the phonons' meshes were tested.", "lab_check": "Our Hall coefficients missed their lab check, which was fixed beforehand for equal paths. In 15 nonmagnetic compounds at room temperature, two of them silicides and none an aluminide, the main method's differed from the measured ones by a median 59%, with one sign wrong, and 5 of 14 elements' signs were wrong too. For equal times the compounds' differed by 57%, with no sign wrong. With the phonons' own scattering they differed by 39%, with no sign wrong, in the 14 that gave a value. Most of the measurements are of films or were read off figures, and three doubtful ones were left out. Other studies of three of our worst misses, which we looked for only afterwards, differ from those used by up to tenfold and lie nearer to ours, so these figures may overstate our errors up to twofold.", "doubts": ["Some of these results are doubtful; see the notes after them."], "with_the_phonons'_scattering": "Its phonons weren't calculated, so its stability is unchecked too.", "Hall_coefficient_at_295_K_for_assumed_scattering_1e-10_m3_C": {"r²SCAN": {"equal_mean_free_paths": {"field along a": 0.905, "field along c": -0.961, "mean": 0.283}, "equal_relaxation_times": {"field along a": -3.37, "field along c": -1.17, "mean": -2.63}}, "PBEsol": {"equal_mean_free_paths": {"field along a": 0.668, "field along c": -0.929, "mean": 0.136}, "equal_relaxation_times": {"field along a": -3.02, "field along c": -1.1, "mean": -2.38}}, "LAK": {"equal_mean_free_paths": {"field along a": 0.854, "field along c": -0.978, "mean": 0.243}, "equal_relaxation_times": {"field along a": -3.41, "field along c": -1.21, "mean": -2.67}}, "HSE06": {"equal_mean_free_paths": {"field along a": 0.027, "field along c": -1.06, "mean": -0.335}, "equal_relaxation_times": {"field along a": -2.51, "field along c": -1.09, "mean": -2.04}}, "r²SCAN with spin–orbit coupling": {"equal_mean_free_paths": {"field along a": 0.825, "field along c": -0.966, "mean": 0.228}, "equal_relaxation_times": {"field along a": -3.44, "field along c": -1.19, "mean": -2.69}}}, "its_mean_for_equal_paths": {"sign": "The methods disagree on its sign.", "range_across_methods_1e-10_m3_C": 0.618, "as_percent_of_their_mean_size": 250.0, "equal_times_give_the_opposite_sign_in": ["r²SCAN", "PBEsol", "LAK", "r²SCAN with spin–orbit coupling"]}, "from_that_mean": {"HSE06": {"sign": "as of electrons", "Hall_density_1e22_per_cm3": 18.6, "Hall_density_per_atom": 3.24}}, "by_band_in_r²SCAN_for_equal_paths": {"about": "The bands near the Fermi level, upwards in energy, but for those with next to no part. Two that a screw axis sticks together on a face of the zone count as one.", "bands": [{"percent_of_the_conductivity": 48.2, "part_of_the_mean_Hall_coefficient_1e-10_m3_C": 1.63}, {"percent_of_the_conductivity": 51.8, "part_of_the_mean_Hall_coefficient_1e-10_m3_C": -1.35}]}, "magnetoresistance": {"about": "The rise of the resistivity in a field, in % and to no finer than 0.001, for equal paths. It depends only on the field times the path. A mean is over fields and currents along x, y and z. These values have no lab check.", "transverse_mean": {"r²SCAN": {"100 T nm": 0.43, "1000 T nm": 29.0}, "PBEsol": {"100 T nm": 0.52, "1000 T nm": 33.0}, "LAK": {"100 T nm": 0.4, "1000 T nm": 28.0}, "HSE06": {"100 T nm": 0.34, "1000 T nm": 27.0}, "r²SCAN with spin–orbit coupling": {"100 T nm": 0.53, "1000 T nm": 30.0}}, "longitudinal_mean": {"r²SCAN": {"100 T nm": 0.21, "1000 T nm": 12.0}, "PBEsol": {"100 T nm": 0.23, "1000 T nm": 13.0}, "LAK": {"100 T nm": 0.2, "1000 T nm": 11.0}, "HSE06": {"100 T nm": 0.18, "1000 T nm": 11.0}, "r²SCAN with spin–orbit coupling": {"100 T nm": 0.2, "1000 T nm": 5.9}}, "in_r²SCAN_at_100_T_nm": {"field along x": {"current along x": 0.002, "current along y": 0.002, "current along z": 1.1}, "field along y": {"current along x": 0.002, "current along y": 0.002, "current along z": 1.1}, "field along z": {"current along x": 0.2, "current along y": 0.2, "current along z": 0.64}}}, "Fermi_surface": {"r²SCAN": {"rho_lambda_1e-16_ohm_m2": {"along a": 11.6, "along c": 1940.0, "mean": 17.3}, "mean_speed_1e5_m_s": 5.16, "ballistic_conductance_1e15_S_m2": {"(001)": 0.0349, "(100)": 0.568, "(110)": 0.535, "(101)": 0.509, "(111)": 0.506}}, "PBEsol": {"rho_lambda_1e-16_ohm_m2": {"along a": 11.4, "along c": 1450.0, "mean": 17.0}, "mean_speed_1e5_m_s": 4.87, "ballistic_conductance_1e15_S_m2": {"(001)": 0.0416, "(100)": 0.575, "(110)": 0.547, "(101)": 0.515, "(111)": 0.516}}, "LAK": {"rho_lambda_1e-16_ohm_m2": {"along a": 11.7, "along c": 2000.0, "mean": 17.5}, "mean_speed_1e5_m_s": 5.26, "ballistic_conductance_1e15_S_m2": {"(001)": 0.0342, "(100)": 0.564, "(110)": 0.529, "(101)": 0.506, "(111)": 0.5}}, "HSE06": {"rho_lambda_1e-16_ohm_m2": {"along a": 12.2, "along c": 1570.0, "mean": 18.3}, "mean_speed_1e5_m_s": 6.84, "ballistic_conductance_1e15_S_m2": {"(001)": 0.0385, "(100)": 0.546, "(110)": 0.502, "(101)": 0.489, "(111)": 0.474}}, "r²SCAN with spin–orbit coupling": {"rho_lambda_1e-16_ohm_m2": {"along a": 11.6, "along c": 1920.0, "mean": 17.4}, "mean_speed_1e5_m_s": 5.14, "ballistic_conductance_1e15_S_m2": {"(001)": 0.0352, "(100)": 0.564, "(110)": 0.535, "(101)": 0.506, "(111)": 0.505}}}, "at_0_K": {"Hall_coefficient_1e-10_m3_C": {"r²SCAN": {"equal_mean_free_paths": {"field along a": 0.971, "field along c": -0.962, "mean": 0.327}, "equal_relaxation_times": {"field along a": -3.59, "field along c": -1.17, "mean": -2.79}}}, "largest_change_of_a_component_with_finer_meshes_and_sheets_in_r²SCAN": {"equal_mean_free_paths": {"1e-10_m3_C": 0.009, "percent_of_the_largest_component": 0.9}, "equal_relaxation_times": {"1e-10_m3_C": 0.01, "percent_of_the_largest_component": 0.3}}}, "copper_calculated_likewise": {"Hall_coefficient_at_295_K_1e-10_m3_C": {"with_the_phonons'_scattering": {"r²SCAN": -0.399, "PBEsol": -0.389, "RPBE": -0.477}, "equal_mean_free_paths": {"r²SCAN": -0.357, "PBEsol": -0.358, "LAK": -0.35, "HSE06": -0.375}, "equal_relaxation_times": {"r²SCAN": -0.452, "PBEsol": -0.453, "LAK": -0.444, "HSE06": -0.472}}, "transverse_magnetoresistance_at_100_T_nm_percent": {"r²SCAN": 0.027, "PBEsol": 0.027, "LAK": 0.027, "HSE06": 0.028}}, "structure_in_r²SCAN": {"conventional_cell": {"lengths_A": [4.1007, 4.1007, 8.2915], "angles_deg": [90.0, 90.0, 90.0]}, "primitive_vectors_A": [[4.1007, 0.0, 0.0], [0.0, 4.1007, 0.0], [0.0, 0.0, 8.2915]], "fractional_sites": [["La", 0.5, 0.0, 0.3539], ["La", 0.0, 0.5, 0.6461], ["Ni", 0.0, 0.0, 0.0], ["Ni", 0.5, 0.5, 0.0], ["As", 0.5, 0.0, 0.8655], ["As", 0.0, 0.5, 0.1345], ["O", 0.0, 0.0, 0.5], ["O", 0.5, 0.5, 0.5]]}, "notes_on_the_results": {"doubts": ["In HSE06 the program warned of a possible lower state, with a gap or unpaired spins, though true metals can get that warning too. None was searched for.", "The mean Hall coefficient's sign depends on the scattering: r²SCAN's for equal paths is the opposite of that for equal times, and so may be wrong.", "In r²SCAN its bands' parts of the mean Hall coefficient for equal paths nearly cancel, so unequal scattering could change even its sign.", "In r²SCAN its ρλ differs 170-fold between directions, so a polycrystal's Hall coefficient can lie far from this mean.", "In r²SCAN, PBEsol, LAK, HSE06 and r²SCAN with spin–orbit coupling it conducts so poorly in some direction that the Hall components with the current or the Hall voltage along it, and so their mean, may be numerically unsure."]}, "run_times": ["r²SCAN relaxation of the crystal, with a search for lower electronic states, in our DFT code (8 atoms): 116 s on 32 vCPUs (Intel Xeon).", "r²SCAN Fermi sheets at 295 K, with their orbits in a magnetic field, in our DFT code (8 atoms): 16 s on 16 vCPUs (AMD EPYC).", "r²SCAN Fermi sheets at 0 K, with their orbits in a magnetic field, in our DFT code, 2 runs (8 atoms): 13 to 31 s each on 16 vCPUs (AMD EPYC).", "PBEsol Fermi sheets at 295 K, with their orbits in a magnetic field, in our DFT code (8 atoms): 24 s on 16 vCPUs (AMD EPYC).", "LAK Fermi sheets at 295 K, with their orbits in a magnetic field, in our DFT code (8 atoms): 17 s on 16 vCPUs (AMD EPYC).", "HSE06 Fermi sheets at 295 K, with their orbits in a magnetic field, in our DFT code (8 atoms): 110 s on 16 vCPUs (AMD EPYC).", "r²SCAN with spin–orbit coupling Fermi sheets at 295 K, with their orbits in a magnetic field, in our DFT code (8 atoms): 65 s on 16 vCPUs (AMD EPYC).", "r²SCAN Fermi sheets at 295 K, for the sum over their triangles, in our DFT code (8 atoms): 133 s on 16 vCPUs (Intel Xeon).", "PBEsol Fermi sheets at 295 K, for the sum over their triangles, in our DFT code (8 atoms): 75 s on 16 vCPUs (Intel Xeon).", "LAK Fermi sheets at 295 K, for the sum over their triangles, in our DFT code (8 atoms): 105 s on 16 vCPUs (Intel Xeon).", "HSE06 Fermi sheets at 295 K, for the sum over their triangles, in our DFT code (8 atoms): 968 s on 16 vCPUs (Intel Xeon).", "r²SCAN with spin–orbit coupling Fermi sheets at 295 K, for the sum over their triangles, in our DFT code (8 atoms): 128 s on 16 vCPUs (AMD EPYC).", "r²SCAN Fermi sheets at 0 K, for the sum over their triangles, in our DFT code (8 atoms): 53 s on 16 vCPUs (AMD EPYC)."]}